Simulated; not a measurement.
{"material": "amorphous SiO₂/largely crystalline HfO₂ with an oxide layer of 50% Gd and 50% Ho", "family": "dipole layers between amorphous silica and largely crystalline hafnia", "design": {"dopant": "Ho", "codopant": "Gd", "share": 50}, "added_cations_1e14_per_cm2": {"Gd": 3.63, "Ho": 3.63}, "method": "Learned potentials made this structure. NEP89 quenched the two films, and PET-MAD relaxed them, and then, with every mass set to 25 u, melted the middle of the stack at 5000 K, held it at 3200 K for 4.5 ps, cooled it to 1400 K in 9 ps and then to 100 K, and relaxed it. r²SCAN in VASP at 420 eV (PAW, Γ point, dipole correction) then relaxed it for up to 12 steps, towards 0.12 eV/Å. Atoms tagged 0 stayed where the potentials put them, and those tagged 2 moved as one body. A threshold shift is the vacuum step of a blank, which is the same stack with a layer of HfO₂, less this stack's. The learned potential is poor for open 4f shells, so it melted Y in place of Gd, and only the DFT relaxation tells the two apart. There Gd is trivalent, with its 4f electrons held in the core, so their levels are left out of the gap. The learned potential is poor for open 4f shells, so it melted Y in place of Ho, and only the DFT relaxation tells the two apart. There Ho is trivalent, with its 4f electrons held in the core, so their levels are left out of the gap. Our DFT code has no PAW file of Eu, Gd or Yb with 4f in the core, so VASP calculated these cells. The undoped ones are our DFT code's.", "check_against_measurements": "This method missed its check: for six elements, differences between mean shifts were 0.32 V off, where 0.25 was allowed and predicting no change gives 0.44. That supports a large change's direction, and not its size. The other quantities are unchecked. Measured with Gd alone, in other stacks: about −0.35 V from a cap of unknown dose, though +0.11 V without the gate's silicon overlayer (Caraveo-Frescas et al., Applied Physics Letters, 2012). No measured shift was compared for Ho.", "limits": "There is no silicon channel, gate metal or fixed charge, and the layer was put at the interface by hand. The potentials have no explicit long-range electrostatics. PET-MAD's energies favour large dipoles more than r²SCAN's do, so it probably exaggerates differences between layers. The slab's free faces can set its gap. The melt's height is fixed by an assumed volume for each oxide, which the added thickness mostly repeats.", "note": "This is one small glass. Its step scatters from glass to glass by 0.6 to 1.2 V, depending on the layer, so only the mean of many is a prediction. A state's shares are of its weight inside VASP's PAW spheres, and another division would give other shares.", "caution": "Some of these results are doubtful; see the notes after them.", "zero_of_the_shifts": "The blank only adds HfO₂ to HfO₂, which should shift nothing, yet its vacuum step lies 0.26 ± 0.05 V from that of the stack with no layer, for an unknown cause. So the zero of these shifts is unsure by about that much, and those from the blank were mostly more negative than the measured ones.", "threshold_shift_of_all_cells_V": {"mean": -0.358, "standard_error": 0.07, "cells": 127, "mean_from_the_stack_with_no_layer": -0.099}, "r2SCAN": {"vacuum_step_hafnia_less_silica_eV": -1.349, "slab_gap_eV": 4.106, "highest_filled_state_shares": {"O": 0.96, "Si": 0.0, "Hf": 0.0, "Ho": 0.04, "Gd": 0.0}, "lowest_empty_state_shares": {"O": 0.14, "Si": 0.0, "Hf": 0.85, "Ho": 0.0, "Gd": 0.0}, "threshold_shift_V": -0.244, "largest_force_left_eV_per_angstrom": 0.509, "dopants": {"Gd": {"effective_coordination_number": 5.28, "oxygen_bond_angstrom": 2.301, "share_of_its_oxygens_on_Si": 0.38, "share_of_its_oxygens_on_Hf": 0.71}, "Ho": {"effective_coordination_number": 5.28, "oxygen_bond_angstrom": 2.24, "share_of_its_oxygens_on_Si": 0.53, "share_of_its_oxygens_on_Hf": 0.58}}, "Si_O_Si_bridges": 41, "oxygens_on_one_Si": 14, "O_O_bonds": 0}, "structure_from_the_learned_potentials": {"cell_angstrom": [10.5, 10.5, 29.0], "elements": "O O O Si O Si O Si O O O Si Si O Si O Si O O Si O O O Si Si O O O Si Si O Si O Si O Si O Si O Si O O Si O Si O O O O Si O O O O O O O O O O Si O Si O Si O O O O O Si O O O O O Hf O Hf Hf Hf Hf O O O O Hf O O Hf O O Hf O O Hf O O Hf O O O Hf O O O O Hf O Hf Hf O O O Hf O Hf O Hf O Hf O O Hf O O O O O O O O O O Hf Hf O Hf O Hf O O Hf O O Ho O Ho Ho Gd O O Gd O O O Ho Gd O O Gd O O O", "tags": "00010110010111000001011011011100011010101001101101001010110000110101000111112111221121212222221222112111212122122211121211122221211211212212211211111111111111111111", "positions_angstrom": [[5.747, 2.725, 7.596], [1.735, 3.892, 5.628], [0.318, 4.396, 7.774], [6.179, 3.115, 9.129], [6.294, 5.914, 7.456], [3.443, 4.301, 10.563], [2.189, 4.075, 9.573], [0.259, 4.372, 6.147], [9.318, 0.576, 5.366], [8.163, 8.794, 10.115], [5.131, 6.697, 5.361], [0.645, 5.423, 15.274], [0.808, 4.875, 9.254], [10.24, 4.659, 10.448], [8.843, 1.992, 6.026], [10.344, 5.91, 5.744], [7.461, 5.685, 8.558], [9.013, 8.357, 6.006], [1.593, 8.544, 7.73], [7.858, 7.279, 12.99], [6.5, 4.325, 5.406], [5.549, 8.828, 9.782], [0.557, 1.568, 12.439], [5.953, 2.95, 6.007], [1.492, 8.004, 9.256], [6.574, 7.677, 11.983], [3.918, 0.04, 8.593], [9.257, 7.551, 12.142], [9.489, 8.757, 11.063], [4.161, 8.94, 8.947], [9.634, 3.344, 5.536], [9.035, 6.769, 6.208], [1.346, 0.962, 8.398], [0.953, 0.775, 13.859], [8.681, 2.255, 11.906], [6.416, 5.857, 5.827], [0.324, 8.66, 10.19], [2.049, 9.017, 6.248], [6.625, 1.991, 10.244], [10.226, 0.905, 8.429], [6.984, 6.463, 9.896], [4.352, 7.884, 7.699], [3.193, 3.701, 6.356], [1.203, 6.445, 9.173], [6.776, 8.025, 10.386], [0.735, 9.336, 5.39], [2.923, 8.454, 9.874], [3.78, 5.825, 10.959], [9.304, 1.963, 7.595], [6.984, 1.987, 11.874], [8.743, 6.346, 7.781], [9.842, 10.011, 7.702], [1.841, 4.676, 16.112], [4.4, 3.028, 5.443], [0.701, 4.667, 13.79], [3.531, 5.275, 6.837], [4.938, 3.9, 9.832], [3.328, 3.454, 11.924], [7.236, 1.981, 5.691], [2.794, 10.474, 6.355], [9.833, 9.723, 6.102], [7.792, 6.409, 5.253], [9.795, 1.108, 11.549], [7.638, 8.037, 14.352], [3.943, 6.858, 6.463], [9.876, 1.089, 9.966], [7.516, 4.09, 8.876], [9.433, 10.095, 11.981], [2.828, 7.73, 5.65], [3.059, 2.506, 7.478], [2.815, 0.906, 7.708], [6.5, 3.389, 12.538], [9.495, 0.488, 19.537], [2.404, 5.689, 19.822], [6.766, 0.685, 12.754], [2.052, 1.735, 14.554], [0.552, 5.732, 23.317], [0.748, 2.753, 17.946], [6.188, 3.629, 14.751], [0.539, 1.771, 19.658], [2.303, 8.396, 22.212], [7.551, 5.732, 23.317], [4.027, 2.973, 18.04], [7.369, 2.936, 18.08], [7.552, 6.984, 21.733], [7.641, 2.32, 14.998], [9.301, 8.395, 22.215], [5.727, 2.922, 20.052], [7.549, 4.26, 21.929], [5.798, 3.145, 22.219], [0.55, 9.511, 21.929], [9.3, 4.584, 23.744], [7.552, 0.48, 23.323], [7.549, 1.734, 21.741], [7.831, 5.656, 13.118], [0.551, 0.479, 23.323], [5.806, 9.833, 23.744], [2.301, 4.582, 23.747], [2.272, 4.317, 18.248], [2.331, 2.989, 20.061], [7.554, 9.513, 21.926], [9.324, 8.69, 16.175], [7.387, 6.915, 19.644], [5.726, 10.117, 15.945], [5.796, 1.776, 23.696], [0.94, 7.003, 15.047], [2.299, 7.024, 23.685], [0.726, 6.894, 19.625], [5.801, 7.027, 23.687], [4.05, 5.732, 23.315], [5.701, 4.2, 18.224], [4.048, 4.259, 21.927], [9.299, 9.831, 23.747], [9.302, 1.774, 23.696], [2.485, 9.391, 18.366], [9.275, 7.834, 20.01], [5.808, 9.683, 17.964], [2.298, 1.772, 23.698], [0.618, 8.929, 15.311], [5.798, 4.586, 23.741], [4.046, 1.634, 19.564], [5.789, 8.159, 20.1], [5.773, 0.431, 19.634], [2.299, 3.142, 22.222], [0.551, 6.984, 21.732], [4.051, 6.985, 21.732], [2.303, 9.83, 23.742], [6.46, 4.857, 16.337], [9.303, 7.025, 23.689], [0.736, 8.311, 18.171], [1.992, 9.825, 16.43], [0.551, 1.732, 21.74], [4.593, 2.566, 15.097], [2.395, 8.172, 20.092], [9.299, 3.144, 22.221], [4.124, 6.798, 19.548], [4.048, 1.733, 21.74], [5.804, 8.396, 22.213], [7.212, 8.085, 17.915], [4.053, 0.479, 23.322], [4.056, 9.512, 21.929], [9.303, 2.986, 20.035], [7.558, 1.569, 19.509], [0.551, 4.259, 21.93], [3.994, 0.339, 17.854], [2.934, 3.77, 14.032], [7.568, 0.237, 17.872], [7.922, 6.725, 16.223], [5.564, 5.385, 12.017], [7.659, 0.209, 14.801], [1.596, 9.785, 13.704], [0.415, 5.348, 18.447], [9.562, 4.373, 12.405], [4.137, 8.261, 18.093], [8.146, 5.702, 18.279], [4.022, 5.46, 17.957], [3.758, 0.642, 15.684], [9.185, 9.287, 18.242], [9.614, 5.25, 15.855], [2.148, 0.446, 19.585], [9.333, 3.955, 17.756], [10.1, 0.342, 14.707], [4.818, 5.008, 13.922], [5.838, 5.595, 19.703]]}, "structure_after_r2SCAN": {"cell_angstrom": [10.5, 10.5, 29.0], "elements": "O O O Si O Si O Si O O O Si Si O Si O Si O O Si O O O Si Si O O O Si Si O Si O Si O Si O Si O Si O O Si O Si O O O O Si O O O O O O O O O O Si O Si O Si O O O O O Si O O O O O Hf O Hf Hf Hf Hf O O O O Hf O O Hf O O Hf O O Hf O O Hf O O O Hf O O O O Hf O Hf Hf O O O Hf O Hf O Hf O Hf O O Hf O O O O O O O O O O Hf Hf O Hf O Hf O O Hf O O Ho O Ho Ho Gd O O Gd O O O Ho Gd O O Gd O O O", "tags": "00010110010111000001011011011100011010101001101101001010110000110101000111112111221121212222221222112111212122122211121211122221211211212212211211111111111111111111", "positions_angstrom": [[5.747, 2.725, 7.596], [1.735, 3.892, 5.628], [0.318, 4.396, 7.774], [6.171, 3.138, 9.106], [6.294, 5.914, 7.456], [3.521, 4.607, 10.339], [2.195, 4.193, 9.557], [0.259, 4.372, 6.147], [9.318, 0.576, 5.366], [8.2, 9.045, 10.149], [5.131, 6.697, 5.361], [1.146, 6.074, 14.951], [0.742, 4.907, 9.285], [10.23, 4.597, 10.5], [8.843, 1.992, 6.026], [10.344, 5.91, 5.744], [7.461, 5.685, 8.558], [9.013, 8.357, 6.006], [1.593, 8.544, 7.73], [7.92, 7.474, 12.932], [6.5, 4.325, 5.406], [5.586, 8.881, 9.723], [0.582, 2.027, 12.339], [5.953, 2.95, 6.007], [1.47, 8.054, 9.273], [6.633, 7.793, 11.908], [3.918, 0.04, 8.593], [9.308, 7.718, 12.078], [9.554, 8.968, 11.081], [4.162, 8.941, 8.942], [9.634, 3.344, 5.536], [9.035, 6.769, 6.208], [1.346, 0.962, 8.398], [1.344, 1.35, 13.679], [8.656, 2.306, 11.857], [6.416, 5.857, 5.827], [0.351, 8.84, 10.168], [2.049, 9.017, 6.248], [6.55, 2.034, 10.257], [10.226, 0.905, 8.429], [7.082, 6.586, 9.852], [4.352, 7.884, 7.699], [3.193, 3.701, 6.356], [1.069, 6.513, 9.24], [6.864, 8.165, 10.322], [0.735, 9.336, 5.39], [2.903, 8.519, 9.871], [3.949, 6.146, 10.424], [9.304, 1.963, 7.595], [6.967, 2.273, 11.844], [8.743, 6.346, 7.781], [9.842, 10.011, 7.702], [2.373, 5.411, 15.841], [4.4, 3.028, 5.443], [1.114, 5.13, 13.617], [3.531, 5.275, 6.837], [4.929, 3.981, 9.676], [3.625, 4.103, 11.866], [7.236, 1.981, 5.691], [2.794, 10.474, 6.355], [9.833, 9.723, 6.102], [7.792, 6.409, 5.253], [9.875, 1.306, 11.519], [7.743, 8.385, 14.188], [3.943, 6.858, 6.463], [9.904, 1.124, 9.959], [7.516, 4.09, 8.876], [9.579, 10.298, 12.063], [2.828, 7.73, 5.65], [3.059, 2.506, 7.478], [2.815, 0.906, 7.708], [6.637, 3.794, 12.255], [10.097, 1.38, 19.13], [2.985, 6.613, 19.487], [6.607, 1.209, 12.999], [2.623, 2.218, 14.125], [1.176, 6.664, 22.928], [1.377, 3.619, 17.629], [6.667, 4.428, 14.472], [1.166, 2.616, 19.302], [2.927, 9.329, 21.823], [8.175, 6.665, 22.928], [4.642, 3.881, 17.724], [7.942, 3.738, 17.712], [8.176, 7.917, 21.344], [8.339, 3.246, 14.453], [9.925, 9.328, 21.826], [6.356, 3.822, 19.698], [8.173, 5.193, 21.54], [6.422, 4.077, 21.83], [1.174, 10.444, 21.54], [9.924, 5.517, 23.355], [8.177, 1.413, 22.934], [8.173, 2.666, 21.352], [7.974, 5.871, 13.199], [1.175, 1.412, 22.934], [6.43, 10.766, 23.355], [2.925, 5.515, 23.358], [2.874, 5.198, 17.951], [2.938, 3.884, 19.704], [8.178, 10.446, 21.537], [9.815, 9.297, 15.746], [7.981, 7.788, 19.311], [6.402, 10.708, 15.697], [6.42, 2.709, 23.306], [1.519, 7.622, 14.689], [2.923, 7.957, 23.296], [1.344, 7.83, 19.232], [6.425, 7.96, 23.298], [4.674, 6.665, 22.926], [6.32, 5.097, 17.955], [4.672, 5.192, 21.538], [9.923, 10.764, 23.358], [9.927, 2.707, 23.306], [3.15, 10.279, 17.889], [9.909, 8.728, 19.601], [6.411, 10.491, 17.719], [2.922, 2.705, 23.309], [1.213, 9.493, 15.105], [6.422, 5.519, 23.352], [4.656, 2.507, 19.164], [6.415, 9.105, 19.714], [6.388, 1.337, 19.288], [2.923, 4.074, 21.833], [1.175, 7.916, 21.343], [4.675, 7.917, 21.342], [2.928, 10.763, 23.353], [6.964, 5.627, 16.055], [9.927, 7.958, 23.3], [1.377, 9.178, 17.634], [2.817, 10.448, 15.917], [1.175, 2.665, 21.351], [5.178, 3.176, 14.873], [2.981, 9.115, 19.672], [9.923, 4.077, 21.832], [4.703, 7.688, 19.204], [4.672, 2.666, 21.351], [6.428, 9.329, 21.824], [7.85, 8.914, 17.609], [4.677, 1.412, 22.933], [4.68, 10.445, 21.539], [9.92, 3.856, 19.677], [8.169, 2.431, 19.148], [1.175, 5.192, 21.541], [4.66, 1.184, 17.425], [3.36, 4.302, 13.99], [8.149, 1.091, 17.458], [8.451, 7.468, 15.986], [5.569, 5.638, 11.722], [8.217, 0.969, 14.688], [1.785, 10.316, 13.369], [0.999, 6.255, 18.129], [9.72, 4.398, 12.644], [4.765, 9.111, 17.737], [8.601, 6.427, 18.044], [4.614, 6.338, 17.658], [4.555, 1.174, 15.106], [9.789, 10.152, 17.804], [10.127, 6.027, 15.577], [2.773, 1.345, 19.114], [9.933, 4.766, 17.458], [10.682, 1.092, 14.806], [5.138, 5.584, 13.74], [6.394, 6.53, 19.42]]}, "notes_on_the_results": {"known_limit": "Where our DFT code holds a lanthanide's 4f shell in the core, it uses pslibrary's PAW files with an added f projector. That projector was set by agreement with VASP, so a repeat in VASP isn't wholly independent. "}, "run_times": ["melt and quench of 2 cells with the learned potential PET-MAD, 64 runs (164 atoms): 2,110 to 5,670 s each on 4 vCPUs (AMD EPYC, Intel Xeon).", "r²SCAN relaxation in VASP, 128 runs (164 atoms): 1,532 to 10,243 s each on 16 vCPUs (AMD EPYC, Intel Xeon).", "HSE06 single point in VASP, 4 runs (164 atoms): 1,679 to 2,540 s each on 16 vCPUs (AMD EPYC, Intel Xeon)."]}